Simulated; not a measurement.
{"material": "amorphous Al₇₅Mg₁₉La₆ oxide", "nominal_atomic_percent": {"Al": 31.19, "La": 2.49, "Mg": 7.9, "O": 58.42}, "how_its_cells_were_made": "The learned potential PET-MAD-S 1.6 cooled 6 melts of about 101 atoms (starting temperature 3100 to 3400 K) at 67 to 75 K/ps, with its pressure corrected to DFT's, to 45% of their starting temperature, and then to 300 K in a few ps. VASP, in r²SCAN+rVV10 without spin, then relaxed each glass's atoms and volume at 0 K. Springs kept the hot anions from pairing. So fast a quench leaves more disorder than a real glass has, and the composition may really crystallise or unmix.", "cells": 6, "density": {"method": "The volume that VASP's r²SCAN+rVV10 gave after the learned potential's quench.", "known_error": "It was 4% from the measured density (root mean square) in 45 oxide glasses and dense films.", "g_per_cm3": 3.39}, "thermal_conductivity": {"method": "Calculated by the harmonic theory of Allen and Feldman, in r²SCAN+rVV10 without spin, by our plane-wave PAW DFT code. That relaxed each cell's atoms again at its volume, to 0.003 eV/Å, and found its force constants by perturbation theory, at 500 eV and Γ. They were interpolated to 4×4×4 wavevectors, with the long-ranged forces of the Born charges. A mode's diffusivity sums its couplings to the others by the heat flux, and we gave that sum's delta function a Gaussian's standard deviation of 1.4 meV, which is four spacings of the lower half of the modes. The modes have Bose–Einstein statistics, and the structure is frozen at every temperature. Anharmonicity, the long free paths of sound waves, any electrons' heat and a film's interfaces are left out.", "known_error": "It usually reads low, and it failed its check on films. For about 55 bulk oxide glasses at room temperature, it gave a median 0.8 of the measured value, and 0.65 to 1.1 for eight in ten. About a quarter of those were measured as diffusivities, which we multiplied by our own heat capacities. For 19 oxide and nitride films the median was 0.8 too, but that range was 0.5 to 1.6, and it predicted the changes between one laboratory's films no better than assuming none. In–Zn and In–Ga–Zn oxides read 0.45 to 0.75, and no oxide of Hf or Zr could be checked. Other temperatures are nearly unchecked, and the cold values can be much lower still, as Si₃N₄'s was at 100 K.", "numerical_tests": "In tests on three to fourteen oxide cells each, other k-points, a higher cutoff or HSE06 moved the value at 300 K by under 2%. Twice the atoms moved Al₂O₃'s by 2%, and SiO₂'s by −1 ± 8%. VASP's force constants, with our own sum, agreed within 3% in two cells.", "at_300_k_w_per_m_k": 1.35, "its_standard_error_over_the_cells": 0.03, "by_cell_at_300_k_w_per_m_k": {"1": 1.34, "2": 1.34, "3": 1.3, "4": 1.38, "5": 1.29, "6": 1.47}, "thermal_diffusivity_at_300_k_mm2_per_s": 0.554, "by_temperature_w_per_m_k": {"100 K": 0.528, "150 K": 0.833, "200 K": 1.06, "250 K": 1.23, "300 K": 1.35, "400 K": 1.51, "500 K": 1.6, "600 K": 1.65}}, "minimum_thermal_conductivity": {"method": "Cahill and Pohl's formula, for comparison, with the speeds of sound from Voigt's averages of VASP's r²SCAN+rVV10 elastic constants. For those a learned potential proposed how the ions follow a strain.", "known_error": "For about 75 oxides and nitrides, the value at 300 K was a median 1.0 times the measured one, and 0.7 to 1.6 for eight in ten. Such cells' Young's moduli average about a fifth under the measured ones, so the speeds are probably a tenth low.", "longitudinal_and_transverse_speeds_km_per_s": [7.43, 4.04], "at_300_k_w_per_m_k": 1.3, "at_high_temperature_w_per_m_k": 1.7}, "thermodynamics": {"method": "Our harmonic sums over the same r²SCAN+rVV10 modes of our DFT code, at constant volume.", "known_error": "They weren't checked against measurements. They leave out anharmonicity, expansion, the glass transition and the configurational entropy.", "heat_capacity_j_per_g_k": {"100 K": 0.222, "150 K": 0.382, "200 K": 0.521, "250 K": 0.633, "300 K": 0.721, "400 K": 0.84, "500 K": 0.912, "600 K": 0.957}, "vibrational_entropy_at_300_k_j_per_k_and_mole_of_atoms": 14.4, "zero_point_energy_mev_per_atom": 85.9}, "vibrations": {"method": "Our sums over the same harmonic r²SCAN+rVV10 modes and Allen–Feldman diffusivities of our DFT code, with the cells pooled. A participation ratio is 1 where all atoms share a mode's energy equally.", "known_error": "They weren't checked against measurements. In four cells of various glasses, VASP's wavenumbers agreed within about 5 cm⁻¹ (root mean square). So small a cell describes the lowest band poorly, and overstates a localised mode's participation ratio.", "columns": ["per cent of the modes", "their mean diffusivity in mm²/s", "per cent of the conductivity at 300 K", "their mean participation ratio at Γ", "per cent of the infrared intensity at Γ, by the Born charges of every cell"], "by_wavenumber_per_cm": {"0 to 100": [3.4, 0.994, 8.9, 0.14, 0.7], "100 to 200": [11.8, 0.686, 20.8, 0.42, 3.0], "200 to 300": [15.2, 0.652, 23.8, 0.48, 5.7], "300 to 400": [14.9, 0.604, 19.4, 0.49, 10.9], "400 to 500": [13.2, 0.496, 12.2, 0.46, 13.1], "500 to 600": [11.2, 0.376, 6.7, 0.4, 15.6], "600 to 700": [10.5, 0.293, 3.9, 0.34, 19.2], "700 to 800": [8.8, 0.259, 2.3, 0.27, 16.5], "800 to 900": [7.6, 0.247, 1.5, 0.2, 10.8], "900 to 1000": [3.2, 0.234, 0.5, 0.11, 4.1], "1000 to 1100": [0.2, 0.04, 0.0, 0.02, 0.4]}}, "dielectric_response": {"method": "Perturbation theory in r²SCAN+rVV10 by our DFT code, on a shifted 2×2×2 mesh, with the ions' part from the harmonic modes at Γ. One soft mode can dominate that part in a cell, so these are medians over every cell.", "known_error": "These weren't themselves checked against measurements. In 356 oxide cells both constants were a median 2% above those of a method in VASP, whose static constant erred by about 25% against measured oxides. That one was 1.6 to 1.8 times too high for five of nine films with much La or Zr, and only 0.4 to 0.6 of the four highest measured constants, those of Nb₂O₅, SrTa₂O₆, LaLuO₃ and a bismuth borate.", "electronic_dielectric_constant": 2.93, "static_dielectric_constant": 9.65, "mean_born_charges_e": {"Al": 2.69, "La": 3.86, "Mg": 2.03, "O": -1.89}}, "run_times": ["r²SCAN+rVV10 relaxation, perturbation theory with a field and Allen–Feldman sums in our DFT code, 6 runs (101 atoms): 343 to 419 s each on 16 vCPUs (AMD EPYC)."]}